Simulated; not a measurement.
{"formula": "TiNiSn", "space_group": "F-43m", "property": "the elastic constants, and the bulk, shear and Young's moduli", "method": {"name": "small strains, starting from the crystal as relaxed in r²SCAN+D4", "program": "our DFT code", "run_in": "r²SCAN+D4", "as_run": ["Our DFT code strained the relaxed crystal, in r²SCAN+D4."], "in_general": "The cell is strained slightly along each independent direction, its atoms are relaxed, and the elastic constants are read from the stresses, in the ground state's own method and magnetic order. The moduli are Hill's means for a dense polycrystal at 0 K. They say how a perfect crystal gives at first, and nothing of when it yields or breaks. Our DFT code, VASP or ABINIT gives the forces and stresses, and our own scripts fit the constants to them. Outside our DFT code they also relax the atoms, and they correct VASP's stress for its cutoff."}, "notes": ["Our DFT code strained the relaxed crystal, in r²SCAN+D4."], "values": {"bulk_modulus_in_GPa": 140, "shear_modulus_in_GPa": 78, "Young's_modulus_in_GPa": 197}, "structure": {"cell": {"a": 5.89}, "sites": [["Ti", "4a", 0, 0, 0], ["Ni", "4c", 0.25, 0.25, 0.25], ["Sn", "4b", 0.5, 0.5, 0.5]], "relaxed_in": "r²SCAN+D4", "starting_structure": "a calculated one from the Materials Project"}, "notes_on_the_results": {"notes": ["Elastic constants in GPa (atoms relaxed under strains of about 1%): C₁₁ = 252, C₁₂ = 84.0, C₄₄ = 74.2.", "A polycrystal, by Hill's mean: bulk modulus 140 GPa, shear modulus 77.9 GPa, Young's modulus 197 GPa, Poisson's ratio 0.27.", "A scan of these strained cells with the program dftd4 found no sharp step in D4."]}, "run_times": {"this_calculation": ["Our DFT code, r²SCAN+D4 relaxation in a fixed cell for the elastic constants, 3 runs (3 atoms, 1,024 k-points): from 5 s (1 step) to 44 s (5 steps) on 4 vCPUs (AMD EPYC), summing to 85 s.", "dftd4, D4 dispersion coefficients under strain (3 atoms): 1 s on 4 vCPUs (Intel Xeon).", "Together these used 5.7 vCPU-minutes."]}}